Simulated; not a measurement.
{"formula": "Dy(IO3)3", "space_group": "P2_1/c", "property": "point defect", "of": {"defect": "Mg on Dy's site"}, "method": {"name": "DD-RSH-CAM supercell at one k-point, with the atoms held where r²SCAN left them after a search in PBEsol, and corrected for its size", "program": "VASP 6.6.1, with our DFT code for the band gap and the permittivities, and pydefect 0.10.1 for the correction", "known_error": "Four deep acceptors' levels were 0.4 to 1.2 eV deeper than measured."}, "notes": ["Charges from +3 to −1 were calculated, in a supercell of 104 atoms whose images lie 11.1 Å apart. There, at one mean-value k-point, away from Γ, VASP relaxed 20 defect structures with PBEsol, and then, with r²SCAN, the best at each charge that the defect held. A relaxation stops, often at its first step in the second functional, once it is predicted to gain under 4 meV more in the first or 8 meV in the second, and that gain is counted. One that runs out of steps may have up to 50 meV left. The size correction (after Kumagai and Oba) uses a static permittivity of 8.3 to 9.8 by axis.", "VASP then ran DD-RSH-CAM on three of the defect's structures and on the perfect cell, with the atoms held. Those are the states that were stable in r²SCAN or might become so, and the hybrid hasn't tested any other charge. The valence-band top is the perfect cell's highest level, moved by r²SCAN's step from its k-point to the true top, and the gap of 6.3 eV is DD-RSH-CAM's by our DFT code. These values leave out spin–orbit coupling, which narrows the ground state's gap by 0.05 eV. The 4f electrons of Dy are held in the core, so any band edge, level or trapping that they would bring is left out. DD-RSH-CAM's share of exact exchange falls from 100% at short range to 27% at long range, which is the inverse of the crystal's electronic permittivity, and is half way between at 0.4 Å.", "Only the nearest neighbours are listed, so longer bonds may be left out.", "In our tests on nine oxides of Zn, Cd or main-group metals, DD-RSH-CAM's gap was always wider than the measured one, by 0.7 eV on average. So this gap may be too wide, and levels may lie nearer one edge or both than is given.", "The remaining notes are on the crystal's structure and ground state.", "Dy is calculated as trivalent, with its 4f electrons held in the core, so their moment and levels are left out. Its PAW file is pslibrary's, regenerated with an added f projector that was set by agreement with VASP.", "The gap in r²SCAN is usually too narrow, but the 4f levels that are left out, above all Pr's and Tb's, can really lie inside a wide gap, and make the real one narrower still.", "The ground state's values with spin–orbit coupling are our DFT code's without it, plus the changes that VASP finds in r²SCAN, since our DFT code can't add it with our PAW files that hold 4f electrons in the core."], "caution": "Some of these results are doubtful; see the notes after them.", "values": {"host_band_gap_eV": 6.32, "stable_charges": [0, -1], "further_charges_may_be_stable": true, "transition_levels": [{"charges": "0/-1", "above_valence_band_eV": 1.71, "below_conduction_band_eV": 4.62}]}, "structure": {"cell": {"a": 7.072, "b": 8.544, "c": 13.354, "beta": 99.3}, "sites": [["Dy", "4e", 0.17, 0.2426, 0.1452], ["I", "4e", 0.1641, 0.704, 0.1107], ["I", "4e", 0.2683, 0.025, 0.8894], ["I", "4e", 0.3298, 0.5448, 0.8558], ["O", "4e", 0.0206, 0.5268, 0.3893], ["O", "4e", 0.0313, 0.167, 0.4915], ["O", "4e", 0.1503, 0.6971, 0.8233], ["O", "4e", 0.1489, 0.5236, 0.1807], ["O", "4e", 0.2217, 0.2119, 0.8234], ["O", "4e", 0.3221, 0.0847, 0.0201], ["O", "4e", 0.3369, 0.0307, 0.2296], ["O", "4e", 0.3664, 0.6633, 0.0474], ["O", "4e", 0.4675, 0.1716, 0.6399]], "relaxed_in": "r²SCAN", "starting_structure": "a calculated one from the Materials Project"}, "ground_state": {"method": "r²SCAN", "program": "our DFT code", "energy_above_hull_meV_per_atom": 0, "magnetic_order_without_4f_moments": "none"}, "notes_on_the_results": {"notes": ["As the Fermi level rises through the gap, the defect's charge goes from 0 to −1. (0/−1) lies 1.71 eV above the valence-band top and 4.62 eV below the conduction-band bottom. No positive state was found to be stable in the gap (but no starting structure put a second hole into the first one's distortion).", "Counting from the valence-band top, the study from r²SCAN's energies, in HSE06's gap of 4.9 eV, has (0/−1) at 1.29 eV. That puts (0/−1) 3.62 eV below HSE06's conduction-band bottom. That study's energy at a charge of 0 isn't plain r²SCAN's, whose self-interaction tends to spread a carrier. The trapped hole's energy is taken from its orbital, as calculated in the same structure without that carrier.", "At a charge of −1, it has 5 O at 2.02 to 2.11 Å, where Dy had 8 O at 2.24 to 2.52 Å (of which 3 O are now 2.97 to 3.27 Å away), and lies 0.7 Å off the site. At a charge of 0, with one unpaired electron and 68% of the atoms' spin on one O, it has 5 O at 1.99 to 2.13 Å, where Dy had 8 O at 2.24 to 2.52 Å (of which 3 O are now 2.95 to 3.24 Å away), and lies 0.6 Å off the site.", "At a charge of 0, DD-RSH-CAM leaves a force of 2.5 eV/Å, net of any in the perfect cell, on an atom, so that state might gain up to some tenths of an eV by relaxing. With self-interaction taken out, the study in r²SCAN traps a hole 1.29 eV from the valence-band top, at a charge of 0. Methods can differ by half an eV or more on such a carrier, even on one structure.", "At a charge of +1, r²SCAN's own state would be stable. It is left out, since this method can't put a further hole's energy on the same footing as the trapped first one's, so the defect may well turn positive.", "Another form of this crystal is 5 meV per atom lower, so this one may be unstable to a distortion that this supercell can't hold."]}, "run_times": {"this_property": ["Our DFT code, r²SCAN DFPT permittivity and Born charges with their ground state (52 atoms, 18 k-points, 32-point k-mesh for the field's response in a reduced basis): 13 min on 16 vCPUs (AMD EPYC).", "Our DFT code, RPA@r²SCAN dielectric matrix at one q-point with its ground state (52 atoms, 2 k-points, 3,322 empty bands, 100 eV screening cutoff): 7.1 min on 16 vCPUs (Intel Xeon).", "Our DFT code, DD-RSH-CAM single point (52 atoms, 12 k-points): 9.6 min on 32 vCPUs (Intel Xeon).", "Our DFT code, DD-RSH-CAM's screened stand-in single point with band energies (52 atoms, 12 k-points, bands at 3 k-points): 11 min on 32 vCPUs (Intel Xeon).", "Our DFT code, r²SCAN single point (52 atoms, 18 k-points): 11 s on 16 vCPUs (AMD EPYC).", "Our DFT code, HSE06 single point with band energies (52 atoms, 12 k-points, bands at 3 k-points): 6.0 min on 32 vCPUs (AMD EPYC).", "Our DFT code, r²SCAN single point with band energies (52 atoms, 24 k-points, bands at 4 k-points): 29 s on 16 vCPUs (AMD EPYC).", "Our DFT code, r²SCAN DFPT Γ-point phonons, permittivity and Born charges with their ground state (52 atoms, 18 k-points, 32-point k-mesh for the field's response in a reduced basis): 1.8 h on 16 vCPUs (AMD EPYC).", "pydefect, finite-size charge corrections, 33 runs: 2 to 4 s each on 4 vCPUs, summing to 79 s.", "Its runs, timed or not, include those on the perfect crystal, and the semilocal search for the defect's structures."]}}